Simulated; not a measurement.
{"material": "amorphous Zn₆₅Ga₂₀Ge₁₅ oxide", "nominal_atomic_percent": {"Ga": 8.89, "Ge": 6.67, "O": 55.56, "Zn": 28.89}, "how_its_cells_were_made": "The learned potential PET-MAD-S 1.6 cooled 6 melts of about 99 atoms (starting temperature 2800 to 3300 K) at 63 to 72 K/ps, with its pressure corrected to DFT's, to 45% of their starting temperature, and then to 300 K in a few ps. VASP, in r²SCAN+rVV10 without spin, then relaxed each glass's atoms and volume at 0 K. Springs kept the hot anions from pairing. So fast a quench leaves more disorder than a real glass has, and the composition may really crystallise or unmix.", "cell": "Number 3 of 6. One cell's values scatter about the glass's.", "atoms_in_the_cell": {"Ga": 8, "Ge": 7, "O": 55, "Zn": 29}, "structure": {"method": "A learned potential's quench, last relaxed in r²SCAN+rVV10 by our DFT code.", "cubic_cell_side_angstrom": 10.669, "positions_angstrom": {"Ga": [[10.14, 1.46, 10.31], [1.26, 6.13, 6.84], [4.84, 10.44, 1.75], [2.21, 2.5, 4.66], [6.59, 1.12, 10.51], [0.08, 6.17, 0.61], [2.96, 7.94, 2.74], [9.41, 2.67, 2.46]], "Ge": [[3.52, 4.8, 3.2], [6.62, 2.82, 7.92], [10.42, 0.6, 4.54], [5.06, 6.23, 8.8], [3.46, 0.5, 6.94], [8.99, 6.1, 5.94], [5.16, 2.81, 5.26]], "O": [[3.45, 10.63, 8.63], [9.17, 1.03, 3.33], [7.53, 3.84, 8.98], [6.22, 6.14, 10.14], [1.37, 8.84, 2.67], [2.09, 3.77, 2.98], [8.74, 8.49, 10.28], [5.86, 6.39, 7.28], [0.03, 6.4, 5.44], [5.5, 3.63, 6.84], [4.54, 4.61, 1.8], [0.68, 0.11, 10.27], [10.13, 1.7, 5.86], [5.54, 7.54, 4.73], [4.55, 4.52, 4.62], [6.31, 0.65, 2.41], [10.3, 6.3, 2.44], [1.47, 3.96, 5.49], [8.6, 7.56, 6.88], [10.2, 2.44, 8.72], [9.65, 9.93, 8.0], [10.26, 9.57, 4.82], [7.17, 6.49, 1.9], [3.94, 2.11, 4.16], [6.71, 2.74, 4.43], [7.94, 3.65, 1.89], [9.68, 3.82, 3.86], [3.43, 9.6, 6.14], [2.59, 2.77, 10.21], [8.04, 6.21, 4.51], [1.26, 1.12, 3.78], [4.06, 4.86, 9.25], [7.74, 1.88, 6.88], [8.9, 4.54, 6.7], [0.98, 7.89, 7.63], [6.38, 9.27, 7.91], [3.04, 6.38, 6.72], [4.02, 9.48, 3.13], [5.85, 10.07, 0.18], [8.38, 8.94, 2.71], [4.97, 1.15, 6.29], [8.41, 0.83, 0.11], [2.75, 6.33, 3.6], [1.68, 5.25, 0.37], [3.3, 0.56, 1.18], [5.92, 2.68, 0.56], [6.02, 1.42, 8.8], [2.2, 1.63, 6.53], [9.27, 5.42, 10.41], [3.89, 7.56, 1.21], [0.74, 4.81, 8.04], [10.59, 2.53, 1.09], [0.82, 7.69, 10.57], [6.81, 9.83, 5.23], [3.99, 7.69, 9.08]], "Zn": [[6.3, 2.63, 2.52], [5.36, 6.36, 1.28], [4.96, 9.45, 9.23], [0.75, 3.0, 7.04], [2.15, 4.46, 9.25], [0.11, 9.06, 9.49], [4.64, 6.09, 5.73], [8.21, 9.73, 0.97], [4.3, 3.52, 0.06], [9.4, 1.06, 7.58], [7.06, 7.63, 3.51], [7.37, 4.2, 0.15], [10.33, 8.76, 6.55], [1.64, 3.4, 1.13], [7.96, 6.87, 0.14], [2.63, 7.15, 10.5], [4.9, 9.43, 4.84], [10.24, 8.25, 3.06], [7.57, 10.56, 3.66], [2.07, 10.6, 2.48], [8.55, 5.32, 2.83], [2.48, 0.82, 10.1], [8.51, 3.09, 5.34], [6.62, 0.22, 6.85], [2.91, 8.22, 7.39], [9.47, 4.39, 8.68], [8.12, 8.84, 8.54], [6.67, 7.99, 6.34], [0.61, 5.04, 3.98]]}}, "density": {"method": "The volume that VASP's r²SCAN+rVV10 gave after the learned potential's quench.", "known_error": "It was 4% from the measured density (root mean square) in 45 oxide glasses and dense films.", "g_per_cm3": 5.25}, "thermal_conductivity": {"method": "Calculated by the harmonic theory of Allen and Feldman, in r²SCAN+rVV10 without spin, by our plane-wave PAW DFT code. That relaxed the cell's atoms again at its volume, to 0.003 eV/Å, and found its force constants by perturbation theory, at 500 eV and Γ. They were interpolated to 4×4×4 wavevectors, with the long-ranged forces of the Born charges. A mode's diffusivity sums its couplings to the others by the heat flux, and we gave that sum's delta function a Gaussian's standard deviation of 0.98 meV, which is four spacings of the lower half of the modes. The modes have Bose–Einstein statistics, and the structure is frozen at every temperature. Anharmonicity, the long free paths of sound waves, any electrons' heat and a film's interfaces are left out.", "known_error": "It usually reads low, and it failed its check on films. For about 55 bulk oxide glasses at room temperature, it gave a median 0.8 of the measured value, and 0.65 to 1.1 for eight in ten. About a quarter of those were measured as diffusivities, which we multiplied by our own heat capacities. For 19 oxide and nitride films the median was 0.8 too, but that range was 0.5 to 1.6, and it predicted the changes between one laboratory's films no better than assuming none. In–Zn and In–Ga–Zn oxides read 0.45 to 0.75, and no oxide of Hf or Zr could be checked. Other temperatures are nearly unchecked, and the cold values can be much lower still, as Si₃N₄'s was at 100 K.", "at_300_k_w_per_m_k": 0.757, "along_x_y_and_z_at_300_k_w_per_m_k": [0.751, 0.724, 0.794], "by_temperature_w_per_m_k": {"100 K": 0.468, "150 K": 0.592, "200 K": 0.67, "250 K": 0.721, "300 K": 0.757, "400 K": 0.8, "500 K": 0.823, "600 K": 0.837}}, "dielectric_response": {"method": "Perturbation theory in r²SCAN+rVV10 by our DFT code, on a shifted 2×2×2 mesh, with the ions' part from the harmonic modes at Γ. One soft mode can dominate that part in a cell.", "known_error": "These weren't themselves checked against measurements. In 356 oxide cells both constants were a median 2% above those of a method in VASP, whose static constant erred by about 25% against measured oxides. That one was 1.6 to 1.8 times too high for five of nine films with much La or Zr, and only 0.4 to 0.6 of the four highest measured constants, those of Nb₂O₅, SrTa₂O₆, LaLuO₃ and a bismuth borate.", "electronic_dielectric_constant": 3.76, "static_dielectric_constant": 12.5, "mean_born_charges_e": {"Ga": 2.82, "Ge": 3.31, "O": -1.95, "Zn": 2.13}}, "run_times": ["r²SCAN+rVV10 relaxation, perturbation theory with a field and Allen–Feldman sums in our DFT code (99 atoms): 556 s on 16 vCPUs (AMD EPYC)."]}